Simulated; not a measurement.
{"formula": "ZrNi2Si2", "space_group": "P4/nmm", "property": "optical response and colour of a metal", "method": {"name": "r²SCAN", "program": "dft", "known_error": "In our tests on 21 metals, its reflectance near 633 nm missed the measured one by 4 percentage points in the median, but by 19 to 28 in copper, TiN and AuAl₂, and in an earlier test by 38 in VN."}, "notes": ["The spectrum is that of independent particles, without local fields or spin–orbit coupling. The free electrons' damping isn't calculated, but taken as 0.1 eV. The transitions between bands are smeared by 0.1 eV, and their lifetimes, which would smooth peaks and dips, are left out.", "A reflectance is a flat surface's at normal incidence, and the colour is that of its mirror reflection in daylight. They and ε are means over polarisations. The film is free-standing and has that mean ε, and the sunlight is AM1.5G. The sphere is far smaller than the wavelength, and a value for a range is a mean over photon energy.", "The lowest plasmon is taken as the first energy at which ε₁ rises through zero with an ε₂ under 2, or under 5 if that zero is sharp. The strongest peak of energy loss can lie far higher. Over 8 eV ε₁ often grazes zero, so the plasmon can be many eV wide, and another zero could have counted. Its energy hasn't been tested against measurement."], "structure": {"origin_choice": 2, "cell": {"a": 3.823, "c": 9.241}, "sites": [["Zr", "2c", 0.25, 0.25, 0.252], ["Ni", "2a", 0.75, 0.25, 0], ["Ni", "2c", 0.25, 0.25, 0.6264], ["Si", "2b", 0.75, 0.25, 0.5], ["Si", "2c", 0.25, 0.25, 0.867]], "relaxed_in": "r²SCAN", "starting_structure": "a calculated one from the Alexandria database"}, "values": {"unscreened_plasma_energy_of_free_electrons_eV": 4.08, "least_unscreened_plasma_energy_over_polarisations_eV": 3.13, "polarisation_of_plasmon_and_onset": "across c", "lowest_plasmon_eV": 19.23, "interband_onset_eV": null, "reflectance_percent": {"450 nm": 47, "550 nm": 49, "633 nm": 49, "650 nm": 49}, "permittivity_at_633_nm": {"ε1": 7.5, "ε2": 20}, "interband_ε2": {"0.5 eV": 43, "0.75 eV": 37, "1 eV": 23, "1.25 eV": 21, "1.5 eV": 16, "2 eV": 20, "3 eV": 16, "5 eV": 9.3}, "colour_CIELAB": {"L*": 75, "a*": 0, "b*": 2, "C*": 2}, "sunlight_absorbed_by_an_opaque_piece_percent": 47, "daylight_through_a_10_nm_film_percent": 24, "width_of_hyperbolic_range_eV": 0.0, "absorption_of_a_small_sphere_in_water_um2_per_um3": {"400 to 700 nm": 12, "700 to 1350 nm": 6.5}, "mean_interband_ε2_from_800_to_2500_nm": 27}, "ground_state": {"method": "r²SCAN", "program": "dft", "energy_above_hull_meV_per_atom": 11, "magnetic_order": "none"}, "notes_on_the_results": {"notes": ["The free electrons' plasma energy is 4.08 eV (4.5 across c and 3.1 along c). The plasmon is given for light polarised across c, where the crystal conducts best. That polarisation's ε₁ first rises through zero at 1.24 eV, but with an ε₂ of 14 that is too damped to count as a plasmon. The lowest zero that is sharp, or has little loss, is the plasmon at 19.23 eV.", "For light polarised across c, the ε₂ of the transitions between bands is already over 1 at 0.3 eV, the lowest energy that is looked at, so no onset is given. A clear window, in which it stays under 1 just above the plasmon, is looked for only where the plasmon lies under 5 eV.", "At 633 nm, depending on the polarisation, it reflects 48% across c and 52% along c, a contrast of 3 points by the unrounded values.", "The absorption of a small sphere of it in water has no strong, clear peak between 0.5 and 5 eV, but rises to 52 μm² per μm³ by 5 eV. The sphere's plasmon needs ε₁ near −3.5 and a small ε₂.", "From 0.40 eV to 1.24 eV, ε₁ is negative for one polarisation and positive for another, and that is the widest of several such stretches. But to count as hyperbolic it has to be larger in size than ε₂ in both, and no such range is 0.05 eV wide. Within that stretch it comes nearest at 1.12 eV, where ε is −5.0 + 15i across c and 10 + 36i along c.", "The remaining notes are on the crystal's structure and ground state.", "The crystal lies 11 meV per atom above another structure of this formula, a measured one (COD 1530965) in space group I4/mmm."]}, "run_times": {"this_property": ["r²SCAN single point with independent-particle optics (10 atoms, 432 k-points, 131 bands, k·p interpolation between the k-points): 82 s on 4 vCPUs (AMD EPYC)."]}}